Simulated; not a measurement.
{"material": "amorphous BeO on Ge", "family": "amorphous insulators on silicon, germanium and other cubic channels", "design": {"channel": "Ge", "host": "Be", "guest": null, "share": 0.5, "nitrogen": 0}, "what": "one periodic stack of amorphous BeO and Ge(001), with two interfaces", "formula": "Be93Ge88O109", "method": "A stack is periodic, with two abrupt interfaces on Ge(001), and has no native oxide, interlayer, hydrogen or fixed charge. The insulator has just enough extra anions to take the electrons of the faces' cut bonds. The insulator was melted and quenched between the faces by the learned potential PET-MAD, with every mass set to 25 u, under restraints that keep the channel whole, its back bonds free of anions, the anions apart and the film unpolarised. Then r²SCAN relaxed it for up to about eight steps at one k-point, with the channel's inner planes held, and lined up the two sides by the potentials at their atoms. The insulator's edges are medians over 6 cells of the glass alone, which PET-MAD quenched and r²SCAN relaxed. They are from PBE0 with 1/ε∞ of exact exchange, in one snapshot of PET-MAD's zero-point and 300 K vibrations. The channel's edges are HSE06's at r²SCAN's lattice, with the valence edge raised as spin–orbit coupling raises r²SCAN's. The code is our DFT code, but for the channel's lattice and spin–orbit shift and the glass's ε∞, which are VASP's.", "check_against_measurements": {"summary": "This method failed its check, against internal photoemission from one group on 12 channels and photoemission from seven groups on silicon. Between channels, a change in the insulator's conduction edge over the channel's valence edge was 0.68 eV off (root mean square), where 0.5 was allowed and predicting no change gives 0.70. A change of insulator was 0.69 eV off for electrons, against 0.64, and 0.87 for holes, against 0.92. Without silica, both were about twice as far off as predicting no change. Against internal photoemission, the conduction edges of insulators other than silica lay 0.5 eV too low on silicon, on average, and 0.5 eV too high on germanium. Barriers for holes were 0.7 eV too high on average, and Al₂O₃'s and HfO₂'s on silicon 0.9 to 2.3 eV too high. Nine of the alloy channels weren't compared, SiGe among them. The channel's gap, which the barrier for electrons subtracts, is unchecked, as are the density, the permittivity and the bonds.", "properties": {}}, "caveats": ["The potential feels no long-range field, and it sets where the ions near the interface end up, and so the interface's dipole. Melting eight pairs again in r²SCAN moved their mean barriers by up to 0.7 eV, and the standard errors leave that out.", "A stack has a gap if r²SCAN gives it over 0.3 eV at its one k-point. The others are averaged in, and the mean is unsound if they are the majority.", "By our own rule, a cell is partly crystallised if its cations' strongest Bragg peak is over half a perfect crystal's. Glassy ones have 0.15 to 0.4 of it, and some lie between.", "The hybrid's gaps of these glasses can miss those of real films by about 2 eV either way. Silica's is 9.9 eV against a measured 8.9 (Afanas'ev and Stesmans, 2000)."], "this_stack": {"electron_barrier_ev": 4.655, "hole_barrier_ev": 3.062, "r2scan_gap_at_one_k_point_ev": 0.495}, "mean_of_all_stacks": {"electron_barrier_ev": 4.062, "hole_barrier_ev": 3.655, "percent_with_a_gap": 100.0}, "partly_crystallised": false, "strongest_bragg_peak_of_the_cations": 0.217, "mean_atom_of_the_channel_faces": {"bonds_to_insulator_anions": 2.062, "bonds_to_insulator_cations": 0.062, "bonds_along_the_face": 0.0, "share_with_under_four_bonds": 0.062}, "largest_force_left_ev_angstrom": 0.431, "quench_ps": 14.7, "structure_from_learned_potential": {"lattice_angstrom": [[11.361, 0.0, 0.0], [0.0, 11.361, 0.0], [0.0, 0.0, 31.211]], "sites_fractional": [["Ge", 0.9933, 0.9955, 0.4481], ["Ge", 0.2901, 0.2892, 0.4518], ["Ge", 0.0398, 0.5193, 0.4577], ["Ge", 0.237, 0.7475, 0.4631], ["Ge", 0.535, 0.0334, 0.4773], ["Ge", 0.749, 0.2456, 0.4541], ["Ge", 0.4955, 0.4992, 0.4515], ["Ge", 0.7773, 0.7921, 0.4506], ["Ge", 0.1405, 0.3863, 0.4067], ["Ge", 0.3955, 0.1226, 0.4159], ["Ge", 0.134, 0.8747, 0.4092], ["Ge", 0.3748, 0.6392, 0.4118], ["Ge", 0.6294, 0.3779, 0.4087], ["Ge", 0.8774, 0.133, 0.4057], ["Ge", 0.6188, 0.8998, 0.4127], ["Ge", 0.8836, 0.6257, 0.414], ["Ge", 0.0075, 0.2585, 0.3643], ["Ge", 0.2577, 0.0086, 0.367], ["Ge", 0.0043, 0.7495, 0.3652], ["Ge", 0.259, 0.5131, 0.3628], ["Ge", 0.503, 0.2509, 0.365], ["Ge", 0.7519, 0.0037, 0.3633], ["Ge", 0.5055, 0.7588, 0.3667], ["Ge", 0.7549, 0.5058, 0.366], ["Ge", 0.125, 0.125, 0.3185], ["Ge", 0.375, 0.375, 0.3185], ["Ge", 0.125, 0.625, 0.3185], ["Ge", 0.375, 0.875, 0.3185], ["Ge", 0.625, 0.125, 0.3185], ["Ge", 0.875, 0.375, 0.3185], ["Ge", 0.625, 0.625, 0.3185], ["Ge", 0.875, 0.875, 0.3185], ["Ge", 0.0, 0.0, 0.273], ["Ge", 0.25, 0.25, 0.273], ["Ge", 0.0, 0.5, 0.273], ["Ge", 0.25, 0.75, 0.273], ["Ge", 0.5, 0.0, 0.273], ["Ge", 0.75, 0.25, 0.273], ["Ge", 0.5, 0.5, 0.273], ["Ge", 0.75, 0.75, 0.273], ["Ge", 0.125, 0.375, 0.2275], ["Ge", 0.375, 0.125, 0.2275], ["Ge", 0.125, 0.875, 0.2275], ["Ge", 0.375, 0.625, 0.2275], ["Ge", 0.625, 0.375, 0.2275], ["Ge", 0.875, 0.125, 0.2275], ["Ge", 0.625, 0.875, 0.2275], ["Ge", 0.875, 0.625, 0.2275], ["Ge", 0.0, 0.25, 0.182], ["Ge", 0.25, 0.0, 0.182], ["Ge", 0.0, 0.75, 0.182], ["Ge", 0.25, 0.5, 0.182], ["Ge", 0.5, 0.25, 0.182], ["Ge", 0.75, 0.0, 0.182], ["Ge", 0.5, 0.75, 0.182], ["Ge", 0.75, 0.5, 0.182], ["Ge", 0.125, 0.125, 0.1365], ["Ge", 0.375, 0.375, 0.1365], ["Ge", 0.125, 0.625, 0.1365], ["Ge", 0.375, 0.875, 0.1365], ["Ge", 0.625, 0.125, 0.1365], ["Ge", 0.875, 0.375, 0.1365], ["Ge", 0.625, 0.625, 0.1365], ["Ge", 0.875, 0.875, 0.1365], ["Ge", 0.0055, 0.9993, 0.0894], ["Ge", 0.2616, 0.2397, 0.0879], ["Ge", 0.0069, 0.4923, 0.0922], ["Ge", 0.2526, 0.7491, 0.0929], ["Ge", 0.4958, 0.0039, 0.0892], ["Ge", 0.7541, 0.2492, 0.0916], ["Ge", 0.5035, 0.4957, 0.0902], ["Ge", 0.7467, 0.7514, 0.092], ["Ge", 0.1403, 0.3739, 0.0459], ["Ge", 0.3701, 0.1063, 0.0351], ["Ge", 0.1327, 0.8685, 0.0461], ["Ge", 0.3684, 0.6176, 0.0487], ["Ge", 0.6291, 0.3684, 0.0451], ["Ge", 0.8835, 0.1305, 0.0456], ["Ge", 0.6248, 0.8766, 0.0463], ["Ge", 0.8699, 0.616, 0.0532], ["Ge", 0.9973, 0.2754, 0.0009], ["Ge", 0.2583, 0.9257, 0.9829], ["Ge", 0.0129, 0.7166, 0.0122], ["Ge", 0.2609, 0.4949, 0.9973], ["Ge", 0.5312, 0.2297, 0.9971], ["Ge", 0.7381, 0.0218, 0.0049], ["Ge", 0.4902, 0.7455, 0.0062], ["Ge", 0.7756, 0.4804, 0.0033], ["Be", 0.7193, 0.0792, 0.6899], ["O", 0.7307, 0.9502, 0.7253], ["Be", 0.9125, 0.6407, 0.7504], ["O", 0.2664, 0.732, 0.6044], ["O", 0.271, 0.9988, 0.795], ["Be", 0.1433, 0.6485, 0.6202], ["Be", 0.4349, 0.5655, 0.7082], ["O", 0.4311, 0.6321, 0.7559], ["O", 0.5439, 0.8583, 0.6887], ["O", 0.5972, 0.1234, 0.5843], ["Be", 0.7327, 0.2867, 0.7526], ["Be", 0.6162, 0.7567, 0.6022], ["O", 0.2795, 0.7815, 0.5141], ["Be", 0.1191, 0.6168, 0.7279], ["O", 0.3444, 0.8436, 0.729], ["O", 0.7274, 0.7924, 0.8454], ["O", 0.0439, 0.0111, 0.8279], ["O", 0.0814, 0.5704, 0.5854], ["O", 0.3839, 0.827, 0.9724], ["O", 0.8452, 0.04, 0.6696], ["Be", 0.3704, 0.977, 0.7387], ["Be", 0.6247, 0.9915, 0.577], ["Be", 0.0165, 0.0848, 0.7883], ["O", 0.7319, 0.0037, 0.5441], ["O", 0.9099, 0.0954, 0.7593], ["O", 0.7464, 0.3929, 0.7221], ["Be", 0.8118, 0.6763, 0.8207], ["Be", 0.1929, 0.0491, 0.6866], ["O", 0.6051, 0.0709, 0.6634], ["O", 0.7289, 0.533, 0.9519], ["O", 0.5321, 0.6768, 0.9558], ["O", 0.1094, 0.1637, 0.7671], ["O", 0.3994, 0.1743, 0.6451], ["Be", 0.5733, 0.5579, 0.5817], ["O", 0.1098, 0.6562, 0.4672], ["O", 0.81, 0.9657, 0.9599], ["O", 0.7052, 0.1639, 0.7333], ["Be", 0.073, 0.2571, 0.668], ["Be", 0.1809, 0.8354, 0.6294], ["O", 0.3398, 0.6986, 0.8966], ["O", 0.0659, 0.1147, 0.6858], ["Be", 0.3579, 0.1274, 0.9226], ["Be", 0.0034, 0.4302, 0.7315], ["O", 0.2155, 0.8954, 0.8684], ["Be", 0.007, 0.1707, 0.7307], ["Be", 0.1724, 0.9638, 0.8275], ["Be", 0.3238, 0.7416, 0.7631], ["Be", 0.5107, 0.443, 0.8674], ["Be", 0.4293, 0.7907, 0.6948], ["Be", 0.1027, 0.5818, 0.9368], ["O", 0.6385, 0.1539, 0.4772], ["Be", 0.9486, 0.3834, 0.9289], ["Be", 0.3745, 0.9287, 0.8169], ["O", 0.2093, 0.6554, 0.7642], ["O", 0.6474, 0.1296, 0.9814], ["Be", 0.9965, 0.0594, 0.8704], ["Be", 0.6332, 0.6731, 0.5158], ["Be", 0.4416, 0.7669, 0.9269], ["Be", 0.2792, 0.2199, 0.6318], ["O", 0.3152, 0.2368, 0.7984], ["Be", 0.8531, 0.7291, 0.54], ["O", 0.8973, 0.3935, 0.9833], ["O", 0.8303, 0.2053, 0.5751], ["O", 0.808, 0.3674, 0.6435], ["Be", 0.8329, 0.7715, 0.8787], ["O", 0.5091, 0.3505, 0.834], ["O", 0.5824, 0.5828, 0.4853], ["O", 0.3358, 0.4734, 0.7138], ["Be", 0.2443, 0.1335, 0.7721], ["O", 0.2352, 0.5271, 0.9407], ["O", 0.5539, 0.494, 0.6903], ["Be", 0.6821, 0.3771, 0.6218], ["Be", 0.5969, 0.9029, 0.732], ["O", 0.3934, 0.4099, 0.9875], ["O", 0.0921, 0.6996, 0.9035], ["O", 0.4851, 0.2538, 0.7168], ["O", 0.6706, 0.2015, 0.8688], ["Be", 0.1424, 0.3643, 0.5267], ["Be", 0.3271, 0.5288, 0.7583], ["O", 0.0405, 0.2735, 0.9455], ["O", 0.3995, 0.4458, 0.8996], ["O", 0.5411, 0.2943, 0.942], ["O", 0.4805, 0.0986, 0.9071], ["O", 0.0778, 0.0476, 0.4894], ["Be", 0.3315, 0.5665, 0.9097], ["O", 0.0252, 0.4864, 0.909], ["O", 0.387, 0.3989, 0.4744], ["O", 0.904, 0.4058, 0.5679], ["O", 0.096, 0.0845, 0.9029], ["Be", 0.7985, 0.496, 0.5653], ["O", 0.2871, 0.0251, 0.9409], ["O", 0.6032, 0.6815, 0.5616], ["O", 0.5943, 0.8896, 0.6062], ["O", 0.911, 0.846, 0.5526], ["O", 0.0536, 0.4602, 0.5095], ["Be", 0.5567, 0.045, 0.7978], ["Be", 0.1624, 0.0203, 0.6067], ["O", 0.5569, 0.185, 0.7933], ["O", 0.2022, 0.1491, 0.5991], ["O", 0.615, 0.7909, 0.7717], ["Be", 0.724, 0.0649, 0.8525], ["Be", 0.1039, 0.1634, 0.5093], ["Be", 0.2529, 0.3478, 0.8147], ["O", 0.8286, 0.3507, 0.9043], ["O", 0.2324, 0.5368, 0.6392], ["Be", 0.8897, 0.3222, 0.6083], ["O", 0.0274, 0.2155, 0.5449], ["O", 0.2984, 0.0891, 0.7191], ["Be", 0.7959, 0.4591, 0.7838], ["O", 0.8393, 0.304, 0.4926], ["Be", 0.4363, 0.7401, 0.8553], ["Be", 0.7353, 0.4511, 0.9084], ["Be", 0.678, 0.506, 0.7096], ["O", 0.681, 0.9766, 0.889], ["O", 0.1948, 0.2617, 0.4963], ["O", 0.7079, 0.0088, 0.8052], ["Be", 0.8191, 0.9168, 0.689], ["Be", 0.1823, 0.9775, 0.9086], ["Be", 0.9783, 0.7464, 0.6771], ["Be", 0.632, 0.5743, 0.8389], ["Be", 0.5451, 0.1712, 0.631], ["O", 0.4646, 0.5587, 0.6098], ["O", 0.5096, 0.012, 0.7501], ["O", 0.1881, 0.3556, 0.861], ["Be", 0.824, 0.9229, 0.5258], ["O", 0.2774, 0.4716, 0.7993], ["Be", 0.1001, 0.4554, 0.8675], ["O", 0.8424, 0.7342, 0.7773], ["Be", 0.0246, 0.8087, 0.9274], ["O", 0.7329, 0.6279, 0.7162], ["O", 0.9408, 0.7694, 0.9665], ["O", 0.5106, 0.8343, 0.8914], ["O", 0.2038, 0.3057, 0.6642], ["O", 0.3838, 0.791, 0.8107], ["Be", 0.4426, 0.3878, 0.9438], ["Be", 0.5609, 0.1589, 0.7409], ["O", 0.1135, 0.4866, 0.7139], ["O", 0.909, 0.8754, 0.9005], ["Be", 0.6628, 0.6519, 0.9402], ["Be", 0.286, 0.3481, 0.8938], ["Be", 0.5327, 0.6023, 0.6512], ["Be", 0.7007, 0.864, 0.8037], ["Be", 0.6308, 0.2791, 0.8231], ["O", 0.0943, 0.5603, 0.8374], ["Be", 0.7414, 0.7058, 0.6749], ["O", 0.5848, 0.3054, 0.6418], ["O", 0.2032, 0.9588, 0.6507], ["O", 0.5191, 0.643, 0.8364], ["Be", 0.5308, 0.3494, 0.6834], ["O", 0.6341, 0.4954, 0.8803], ["Be", 0.7998, 0.2309, 0.8843], ["Be", 0.4454, 0.2589, 0.8045], ["Be", 0.7181, 0.6924, 0.76], ["Be", 0.8147, 0.992, 0.9086], ["Be", 0.1853, 0.5692, 0.8024], ["Be", 0.3477, 0.6215, 0.628], ["Be", 0.8356, 0.834, 0.9457], ["Be", 0.6534, 0.8366, 0.887], ["O", 0.7225, 0.5717, 0.8027], ["O", 0.677, 0.467, 0.5834], ["O", 0.2789, 0.2391, 0.9221], ["Be", 0.1404, 0.2009, 0.9211], ["Be", 0.5754, 0.9426, 0.6522], ["O", 0.9181, 0.5009, 0.7629], ["O", 0.8691, 0.6016, 0.5469], ["O", 0.9982, 0.0276, 0.6047], ["Be", 0.1178, 0.252, 0.5875], ["O", 0.1485, 0.8956, 0.577], ["Be", 0.5005, 0.7089, 0.7904], ["Be", 0.9865, 0.5225, 0.5547], ["Be", 0.3893, 0.1792, 0.6938], ["O", 0.0063, 0.6863, 0.7195], ["O", 0.1821, 0.3674, 0.5729], ["Be", 0.7781, 0.0537, 0.7588], ["Be", 0.571, 0.1959, 0.9053], ["O", 0.078, 0.7523, 0.6443], ["Be", 0.2368, 0.7967, 0.5608], ["O", 0.8884, 0.6587, 0.8617], ["O", 0.8618, 0.1039, 0.8789], ["Be", 0.2104, 0.777, 0.8946], ["Be", 0.0111, 0.9076, 0.5779], ["Be", 0.8949, 0.2888, 0.5379], ["Be", 0.2262, 0.4437, 0.6838], ["Be", 0.8421, 0.3489, 0.6894], ["O", 0.005, 0.2524, 0.6221], ["O", 0.1497, 0.8684, 0.9434], ["O", 0.4171, 0.6687, 0.6728], ["O", 0.8478, 0.7938, 0.6718], ["O", 0.7302, 0.7602, 0.9237], ["O", 0.485, 0.9898, 0.8344], ["O", 0.0969, 0.6047, 0.9882], ["Be", 0.7202, 0.1335, 0.5642], ["Be", 0.5234, 0.9825, 0.8818], ["O", 0.9678, 0.3074, 0.708], ["Be", 0.0145, 0.6257, 0.8694], ["O", 0.6483, 0.6782, 0.6413], ["Be", 0.9682, 0.0631, 0.6534], ["Be", 0.1725, 0.4779, 0.5994], ["O", 0.8694, 0.9145, 0.4731], ["O", 0.7428, 0.7577, 0.5052], ["Be", 0.9578, 0.1508, 0.5854], ["O", 0.7427, 0.3334, 0.7989]]}, "structure_after_r2scan": {"lattice_angstrom": [[11.361, 0.0, 0.0], [0.0, 11.361, 0.0], [0.0, 0.0, 31.211]], "sites_fractional": [["Ge", 0.9852, 0.9895, 0.4474], ["Ge", 0.2878, 0.2797, 0.4524], ["Ge", 0.0317, 0.5083, 0.4573], ["Ge", 0.2271, 0.7396, 0.4616], ["Ge", 0.5604, 0.0295, 0.4985], ["Ge", 0.7448, 0.2488, 0.4569], ["Ge", 0.4889, 0.4928, 0.4493], ["Ge", 0.7655, 0.7836, 0.4454], ["Ge", 0.1342, 0.3766, 0.4057], ["Ge", 0.3921, 0.1119, 0.4129], ["Ge", 0.128, 0.8721, 0.4088], ["Ge", 0.3689, 0.6357, 0.4116], ["Ge", 0.6226, 0.3701, 0.4084], ["Ge", 0.8666, 0.129, 0.4077], ["Ge", 0.6031, 0.903, 0.412], ["Ge", 0.8779, 0.6175, 0.4114], ["Ge", 0.0003, 0.2504, 0.3644], ["Ge", 0.2527, 0.0041, 0.3655], ["Ge", 0.0008, 0.7461, 0.365], ["Ge", 0.2544, 0.5077, 0.3635], ["Ge", 0.4973, 0.245, 0.3643], ["Ge", 0.7462, 0.9986, 0.3636], ["Ge", 0.501, 0.7552, 0.3659], ["Ge", 0.7487, 0.4982, 0.365], ["Ge", 0.125, 0.125, 0.3185], ["Ge", 0.375, 0.375, 0.3185], ["Ge", 0.125, 0.625, 0.3185], ["Ge", 0.375, 0.875, 0.3185], ["Ge", 0.625, 0.125, 0.3185], ["Ge", 0.875, 0.375, 0.3185], ["Ge", 0.625, 0.625, 0.3185], ["Ge", 0.875, 0.875, 0.3185], ["Ge", 0.0, 0.0, 0.273], ["Ge", 0.25, 0.25, 0.273], ["Ge", 0.0, 0.5, 0.273], ["Ge", 0.25, 0.75, 0.273], ["Ge", 0.5, 0.0, 0.273], ["Ge", 0.75, 0.25, 0.273], ["Ge", 0.5, 0.5, 0.273], ["Ge", 0.75, 0.75, 0.273], ["Ge", 0.125, 0.375, 0.2275], ["Ge", 0.375, 0.125, 0.2275], ["Ge", 0.125, 0.875, 0.2275], ["Ge", 0.375, 0.625, 0.2275], ["Ge", 0.625, 0.375, 0.2275], ["Ge", 0.875, 0.125, 0.2275], ["Ge", 0.625, 0.875, 0.2275], ["Ge", 0.875, 0.625, 0.2275], ["Ge", 0.0, 0.25, 0.182], ["Ge", 0.25, 0.0, 0.182], ["Ge", 0.0, 0.75, 0.182], ["Ge", 0.25, 0.5, 0.182], ["Ge", 0.5, 0.25, 0.182], ["Ge", 0.75, 0.0, 0.182], ["Ge", 0.5, 0.75, 0.182], ["Ge", 0.75, 0.5, 0.182], ["Ge", 0.125, 0.125, 0.1365], ["Ge", 0.375, 0.375, 0.1365], ["Ge", 0.125, 0.625, 0.1365], ["Ge", 0.375, 0.875, 0.1365], ["Ge", 0.625, 0.125, 0.1365], ["Ge", 0.875, 0.375, 0.1365], ["Ge", 0.625, 0.625, 0.1365], ["Ge", 0.875, 0.875, 0.1365], ["Ge", 0.0033, 0.0005, 0.0897], ["Ge", 0.2586, 0.2407, 0.0879], ["Ge", 0.003, 0.4945, 0.0924], ["Ge", 0.2497, 0.75, 0.0932], ["Ge", 0.4934, 0.0041, 0.0887], ["Ge", 0.7522, 0.25, 0.0912], ["Ge", 0.5023, 0.4959, 0.0904], ["Ge", 0.7421, 0.7535, 0.0922], ["Ge", 0.1316, 0.3729, 0.0459], ["Ge", 0.362, 0.1037, 0.0348], ["Ge", 0.123, 0.8633, 0.0461], ["Ge", 0.3628, 0.6155, 0.0494], ["Ge", 0.6229, 0.3662, 0.0439], ["Ge", 0.8775, 0.1266, 0.0445], ["Ge", 0.6168, 0.873, 0.0442], ["Ge", 0.8613, 0.6149, 0.0535], ["Ge", 0.9892, 0.274, 0.0004], ["Ge", 0.2409, 0.9246, 0.9828], ["Ge", 0.9995, 0.7148, 0.0114], ["Ge", 0.2547, 0.4916, 0.9987], ["Ge", 0.5243, 0.2227, 0.9976], ["Ge", 0.7315, 0.018, 0.0038], ["Ge", 0.4736, 0.7447, 0.0047], ["Ge", 0.7696, 0.4782, 0.0037], ["Be", 0.7027, 0.0694, 0.6862], ["O", 0.7149, 0.9376, 0.7226], ["Be", 0.8984, 0.6165, 0.7501], ["O", 0.2498, 0.722, 0.6034], ["O", 0.2539, 0.9864, 0.7952], ["Be", 0.1287, 0.6365, 0.6202], ["Be", 0.4208, 0.5507, 0.7052], ["O", 0.4198, 0.6174, 0.7537], ["O", 0.5288, 0.8476, 0.6863], ["O", 0.5818, 0.1095, 0.5752], ["Be", 0.7162, 0.2749, 0.75], ["Be", 0.6063, 0.7442, 0.5995], ["O", 0.2653, 0.7677, 0.5136], ["Be", 0.1043, 0.5984, 0.7266], ["O", 0.3318, 0.8299, 0.7269], ["O", 0.7204, 0.7886, 0.8448], ["O", 0.0258, 0.9968, 0.8263], ["O", 0.0653, 0.5585, 0.5857], ["O", 0.3646, 0.8197, 0.9705], ["O", 0.828, 0.0281, 0.6661], ["Be", 0.3583, 0.964, 0.7341], ["Be", 0.6215, 0.9806, 0.577], ["Be", 0.0005, 0.0677, 0.7858], ["O", 0.6921, 0.9727, 0.5315], ["O", 0.8936, 0.0797, 0.7569], ["O", 0.7249, 0.3776, 0.7182], ["Be", 0.8037, 0.6589, 0.8198], ["Be", 0.1756, 0.0363, 0.6844], ["O", 0.5919, 0.0592, 0.6574], ["O", 0.7172, 0.5282, 0.9526], ["O", 0.513, 0.6676, 0.9557], ["O", 0.093, 0.1476, 0.7644], ["O", 0.3852, 0.1631, 0.6408], ["Be", 0.5598, 0.5478, 0.578], ["O", 0.101, 0.6466, 0.461], ["O", 0.8011, 0.9621, 0.9584], ["O", 0.6887, 0.1511, 0.7303], ["Be", 0.0572, 0.2433, 0.6663], ["Be", 0.1621, 0.8231, 0.6287], ["O", 0.33, 0.6865, 0.8934], ["O", 0.0481, 0.1017, 0.6828], ["Be", 0.3465, 0.1169, 0.9212], ["Be", 0.9882, 0.4106, 0.7307], ["O", 0.1966, 0.8834, 0.8695], ["Be", 0.9899, 0.154, 0.7285], ["Be", 0.1558, 0.9527, 0.828], ["Be", 0.3114, 0.7278, 0.7609], ["Be", 0.4931, 0.4257, 0.8683], ["Be", 0.4157, 0.7767, 0.6925], ["Be", 0.0931, 0.5789, 0.9388], ["O", 0.6531, 0.1687, 0.4949], ["Be", 0.9372, 0.3795, 0.9284], ["Be", 0.3613, 0.9161, 0.8138], ["O", 0.1962, 0.6419, 0.7619], ["O", 0.6405, 0.1259, 0.9803], ["Be", 0.9825, 0.0529, 0.8684], ["Be", 0.6265, 0.6646, 0.5128], ["Be", 0.4275, 0.7582, 0.9256], ["Be", 0.2636, 0.2081, 0.6287], ["O", 0.2982, 0.224, 0.7966], ["Be", 0.8425, 0.7173, 0.5375], ["O", 0.8894, 0.3911, 0.9826], ["O", 0.8151, 0.1837, 0.5612], ["O", 0.7955, 0.3627, 0.6408], ["Be", 0.8457, 0.7879, 0.8667], ["O", 0.4925, 0.3372, 0.8335], ["O", 0.5829, 0.5734, 0.4816], ["O", 0.3221, 0.4596, 0.7115], ["Be", 0.2276, 0.1188, 0.7712], ["O", 0.2265, 0.5288, 0.9428], ["O", 0.5382, 0.4795, 0.6859], ["Be", 0.6705, 0.3667, 0.6176], ["Be", 0.5808, 0.8946, 0.7295], ["O", 0.3801, 0.4012, 0.9871], ["O", 0.0873, 0.6991, 0.9066], ["O", 0.4717, 0.2394, 0.7122], ["O", 0.6563, 0.1936, 0.8679], ["Be", 0.1296, 0.3496, 0.5267], ["Be", 0.3158, 0.5125, 0.7561], ["O", 0.0311, 0.2679, 0.945], ["O", 0.3795, 0.4327, 0.8986], ["O", 0.5234, 0.2816, 0.9414], ["O", 0.468, 0.0866, 0.9048], ["O", 0.0646, 0.0353, 0.4912], ["Be", 0.3195, 0.5564, 0.9093], ["O", 0.016, 0.4831, 0.9091], ["O", 0.383, 0.3908, 0.4731], ["O", 0.8918, 0.3967, 0.5661], ["O", 0.0859, 0.0826, 0.8985], ["Be", 0.7854, 0.4851, 0.5611], ["O", 0.2748, 0.0159, 0.9387], ["O", 0.593, 0.6725, 0.5582], ["O", 0.5905, 0.8776, 0.6046], ["O", 0.8893, 0.8384, 0.5502], ["O", 0.0506, 0.4549, 0.5096], ["Be", 0.541, 0.0355, 0.7956], ["Be", 0.1451, 0.0085, 0.6041], ["O", 0.5395, 0.1752, 0.7908], ["O", 0.1864, 0.1364, 0.5961], ["O", 0.6021, 0.784, 0.7702], ["Be", 0.709, 0.0577, 0.8512], ["Be", 0.0969, 0.1531, 0.5088], ["Be", 0.2346, 0.3351, 0.8125], ["O", 0.8152, 0.3451, 0.9041], ["O", 0.2185, 0.5256, 0.6383], ["Be", 0.8929, 0.3361, 0.6101], ["O", 0.0194, 0.2155, 0.5418], ["O", 0.2841, 0.0744, 0.7156], ["Be", 0.7907, 0.4402, 0.7908], ["O", 0.8467, 0.322, 0.4878], ["Be", 0.4302, 0.7285, 0.8533], ["Be", 0.7174, 0.4414, 0.9108], ["Be", 0.6591, 0.4932, 0.7079], ["O", 0.6688, 0.9697, 0.8878], ["O", 0.1892, 0.2507, 0.4953], ["O", 0.6911, 0.001, 0.8035], ["Be", 0.8033, 0.9055, 0.6863], ["Be", 0.1637, 0.971, 0.9092], ["Be", 0.9621, 0.7301, 0.6769], ["Be", 0.6227, 0.5576, 0.8429], ["Be", 0.5284, 0.1602, 0.6271], ["O", 0.4501, 0.5493, 0.6057], ["O", 0.4945, 0.0016, 0.7474], ["O", 0.1711, 0.3445, 0.8594], ["Be", 0.7981, 0.8926, 0.5181], ["O", 0.2653, 0.4575, 0.7972], ["Be", 0.0927, 0.4513, 0.8684], ["O", 0.8263, 0.7114, 0.7749], ["Be", 0.0131, 0.8087, 0.9287], ["O", 0.7087, 0.6182, 0.7142], ["O", 0.9246, 0.7605, 0.965], ["O", 0.4993, 0.8234, 0.89], ["O", 0.1881, 0.2907, 0.662], ["O", 0.3713, 0.7773, 0.8091], ["Be", 0.4215, 0.3716, 0.943], ["Be", 0.5449, 0.1486, 0.7385], ["O", 0.0989, 0.4673, 0.7136], ["O", 0.8984, 0.8753, 0.8992], ["Be", 0.647, 0.6472, 0.9426], ["Be", 0.2733, 0.3348, 0.8905], ["Be", 0.5184, 0.5883, 0.6477], ["Be", 0.6767, 0.8587, 0.8051], ["Be", 0.6149, 0.2661, 0.8217], ["O", 0.1024, 0.5618, 0.8409], ["Be", 0.7253, 0.6917, 0.672], ["O", 0.5744, 0.2915, 0.6368], ["O", 0.1852, 0.9476, 0.648], ["O", 0.5151, 0.6326, 0.8341], ["Be", 0.5194, 0.335, 0.679], ["O", 0.6105, 0.4799, 0.8843], ["Be", 0.786, 0.2258, 0.883], ["Be", 0.4282, 0.2469, 0.8036], ["Be", 0.7086, 0.705, 0.752], ["Be", 0.8021, 0.9889, 0.9078], ["Be", 0.18, 0.5605, 0.8018], ["Be", 0.3333, 0.6104, 0.6258], ["Be", 0.8194, 0.8261, 0.9441], ["Be", 0.6458, 0.8268, 0.8884], ["O", 0.7307, 0.5425, 0.8156], ["O", 0.6634, 0.4548, 0.5785], ["O", 0.2688, 0.2305, 0.9205], ["Be", 0.1291, 0.1956, 0.9192], ["Be", 0.5619, 0.9297, 0.6497], ["O", 0.9041, 0.4791, 0.7634], ["O", 0.8578, 0.5899, 0.5428], ["O", 0.9788, 0.0212, 0.6006], ["Be", 0.1039, 0.2419, 0.586], ["O", 0.1276, 0.8833, 0.5744], ["Be", 0.4906, 0.6931, 0.7882], ["Be", 0.9764, 0.5136, 0.5527], ["Be", 0.3745, 0.1655, 0.69], ["O", 0.9885, 0.6634, 0.7182], ["O", 0.1728, 0.3564, 0.5727], ["Be", 0.7614, 0.0419, 0.7561], ["Be", 0.5578, 0.1844, 0.9048], ["O", 0.063, 0.7387, 0.6448], ["Be", 0.2194, 0.786, 0.5599], ["O", 0.8986, 0.6717, 0.8558], ["O", 0.8489, 0.0996, 0.8773], ["Be", 0.2039, 0.758, 0.8877], ["Be", 0.9916, 0.9025, 0.5738], ["Be", 0.887, 0.2836, 0.5341], ["Be", 0.2112, 0.4276, 0.6827], ["Be", 0.8232, 0.3362, 0.6873], ["O", 0.9886, 0.2439, 0.6194], ["O", 0.115, 0.8874, 0.9484], ["O", 0.4044, 0.6554, 0.6703], ["O", 0.8319, 0.7802, 0.6711], ["O", 0.7078, 0.7583, 0.9278], ["O", 0.472, 0.9761, 0.8319], ["O", 0.0817, 0.5992, 0.9894], ["Be", 0.6929, 0.145, 0.5483], ["Be", 0.5102, 0.9707, 0.8797], ["O", 0.9488, 0.2921, 0.7056], ["Be", 0.0154, 0.6282, 0.87], ["O", 0.6353, 0.663, 0.6377], ["Be", 0.9505, 0.0518, 0.6499], ["Be", 0.1594, 0.4671, 0.5987], ["O", 0.8597, 0.9014, 0.4684], ["O", 0.7354, 0.751, 0.5014], ["Be", 0.9361, 0.1433, 0.5804], ["O", 0.7292, 0.3149, 0.7971]]}, "definitions": "The barrier for holes is the channel's valence edge less the insulator's, and that for electrons is the insulator's conduction edge less the channel's. By our own rule, the glass's valence edge passes over one filled level for every 20 anions, which in oxides usually puts it 0.2 to 0.7 eV under the highest, and with nitrogen can put it further. Its conduction edge passes over up to as many empty levels that are spread over fewer than ten atoms.", "run_times": ["r²SCAN and HSE06 on the channel's crystal in our DFT code (8 atoms): 44 s on 16 vCPUs (Intel Xeon).", "melt, quench and vibrations of the glass with PET-MAD, 6 runs (152 atoms): 3,662 to 5,825 s each on 4 vCPUs (AMD EPYC).", "r²SCAN relaxation of the glass in our DFT code, 6 runs (152 atoms): 61 to 230 s each on 16 vCPUs (AMD EPYC, Intel Xeon).", "levels of the glass in our DFT code, once with HSE06 and twice with dielectric-dependent PBE0, 6 runs (152 atoms): 126 to 235 s each on 16 vCPUs (AMD EPYC, Intel Xeon).", "melt and quench of the insulator on the channel with PET-MAD, 10 runs (290 atoms): 648 to 2,577 s each on 16 vCPUs (AMD EPYC, Intel Xeon).", "r²SCAN relaxation of the stack in our DFT code, 10 runs (290 atoms): 181 to 638 s each on 16 vCPUs (AMD EPYC, Intel Xeon)."]}